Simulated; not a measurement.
{"formula": "C10H17N7O2", "space_group": "P-1", "property": "relaxed structure and formation energy", "method": {"name": "r²SCAN+rVV10", "program": "dft", "known_error": "On molecular and organic crystals with hydrogen in our tests, none with a Hubbard U, it put 14 formation energies 0.1 eV per atom below their measured enthalpies, and made volumes 5% too small, on average. Its competing phases and elements may have used any of our builds. Put on one zero, their energies agreed within 0.13 meV per atom in nine of ten, but about one magnetic run in fifty ended in another state."}, "notes": ["The hull is built from a list of measured and predicted phases of these elements, in the same method. Most of those were relaxed by a learned potential and then loosely by DFT, which in a few left the potential's cell as it was.", "The formation energy leaves out zero-point energy, which matters with so much hydrogen.", "The cohesive energy is relative to free atoms, and not to free molecules.", "An organic compound can lie far above the hull and still keep, since its bonds change only over high barriers.", "The groups are judged by their atoms' distances, and leave out bonds to metals.", "A label such as C1 counts that element's sites, in the structure's order.", "The formation energy is relative to graphite, H₂ molecules, O₂ molecules and N₂ molecules.", "Our list of phases has no other structure of this formula, so none was compared.", "In a crystal of molecules, the gap in r²SCAN+rVV10 was typically 35 to 45% narrower than by G₀W₀ in our tests."], "values": {"formation_energy_eV_per_atom": -0.085, "energy_above_hull_meV_per_atom": 291, "cohesive_energy_eV_per_atom": 4.42, "band_gap_eV": 2.1, "gap_is_direct": false, "least_direct_gap_eV": 2.11, "density_g_per_cm3": 1.42, "volume_Å3_per_atom": 8.66, "magnetic_order": "none", "covalent_groups_of_non_metals_per_formula_unit": {"C10H17N7O2": 1}, "dimensions_of_bonding": 0, "is_polar": false, "nearest_neighbours_Å": {"C–H": 1.09, "O–N": 1.24, "C–N": 1.3}, "neighbours": {"C1, C2, C3, C8 and C10": "3 H at 1.09 to 1.10 Å and 1 N at 1.44 to 1.45 Å", "C4 and C9": "1 H at 1.09 Å and 2 N at 1.30 to 1.33 Å (N–C–N 121 to 124°)", "C5 and C6": "2 N at 1.33 to 1.36 Å and 1 C at 1.43 to 1.44 Å", "C7": "1 N at 1.39 Å and 2 C at 1.43 and 1.44 Å", "H1, H2, H3, H4, H5, H6, H7, H8, H9, H10, H11, H12, H13, H14, H15, H16 and H17": "1 C at 1.09 to 1.10 Å", "O1 and O2": "1 N at 1.24 to 1.25 Å", "N1": "2 C at 1.35 and 1.44 Å and 1 N at 1.37 Å", "N2 and N6": "3 C at 1.33 to 1.45 Å", "N3 and N5": "2 C at 1.30 to 1.36 Å (116 to 121° apart)", "N4": "1 C at 1.33 Å and 1 N at 1.37 Å (C–N–N 106°)", "N7": "2 O at 1.24 and 1.25 Å (122° apart) and 1 C at 1.39 Å"}, "lowest_mixture_of_other_formulas": [{"formula": "NH3", "space_group": "P2_13", "share_of_atoms": 0.333, "formation_energy_eV_per_atom": -0.365, "structure_is_from": "the Materials Project"}, {"formula": "NH4CH2O2N", "space_group": "Ibam", "share_of_atoms": 0.306, "formation_energy_eV_per_atom": -0.731, "structure_is_from": "the Materials Project"}, {"formula": "C", "share_of_atoms": 0.222}, {"formula": "C3H6N6", "space_group": "P2_1/c", "share_of_atoms": 0.139, "formation_energy_eV_per_atom": -0.23}], "energy_above_that_mixture_meV_per_atom": 291}, "structure": {"cell": {"a": 7.377, "b": 9.11, "c": 9.882, "alpha": 80.17, "beta": 72.57, "gamma": 84.14}, "sites": [["C", "2i", 0.0095, 0.183, 0.342], ["C", "2i", 0.1111, 0.8559, 0.1498], ["C", "2i", 0.0922, 0.4421, 0.2343], ["C", "2i", 0.1504, 0.3333, 0.4598], ["C", "2i", 0.1897, 0.2421, 0.6828], ["C", "2i", 0.3254, 0.2598, 0.859], ["C", "2i", 0.355, 0.2887, 0.7067], ["C", "2i", 0.3693, 0.6602, 0.869], ["C", "2i", 0.4389, 0.1901, 0.0504], ["C", "2i", 0.4659, 0.9088, 0.7364], ["H", "2i", -0.031, 0.8288, 0.7698], ["H", "2i", -0.0555, 0.482, 0.2427], ["H", "2i", 0.1261, 0.8961, 0.2431], ["H", "2i", 0.1717, 0.5316, 0.2452], ["H", "2i", 0.0729, 0.0862, 0.3959], ["H", "2i", 0.1434, 0.8082, 0.6034], ["H", "2i", 0.1321, 0.9446, 0.0581], ["H", "2i", 0.2163, 0.7638, 0.1261], ["H", "2i", 0.2062, 0.4412, 0.4545], ["H", "2i", 0.1558, 0.4071, 0.1291], ["H", "2i", 0.2168, 0.6904, 0.8905], ["H", "2i", 0.4185, 0.6116, 0.7699], ["H", "2i", 0.362, 0.0877, 0.0768], ["H", "2i", 0.3189, 0.9521, 0.7475], ["H", "2i", 0.5207, 0.865, 0.6348], ["H", "2i", 0.4491, 0, 0.2636], ["H", "2i", 0.3938, 0.5794, 0.9569], ["O", "2i", 0.3338, 0.6584, 0.3605], ["O", "2i", 0.4701, 0.6613, 0.5266], ["N", "2i", 0.0794, 0.1927, 0.8153], ["N", "2i", 0.0979, 0.3168, 0.3458], ["N", "2i", 0.1306, 0.2277, 0.5694], ["N", "2i", 0.1548, 0.2054, 0.9233], ["N", "2i", 0.4455, 0.2834, 0.9337], ["N", "2i", 0.4728, 0.7919, 0.8545], ["N", "2i", 0.476, 0.6744, 0.3978]], "relaxed_in": "r²SCAN+rVV10", "before_relaxation": {"source": "a measured one from the Crystallography Open Database", "space_group": "P-1", "cell": {"a": 7.602, "b": 9.577, "c": 9.972, "alpha": 78.22, "beta": 73.89, "gamma": 84.88}, "sites": [["C", "2i", 0.011, 0.204, 0.344], ["C", "2i", 0.101, 0.8637, 0.1408], ["C", "2i", 0.1179, 0.45, 0.2408], ["C", "2i", 0.1626, 0.3277, 0.4683], ["C", "2i", 0.186, 0.2381, 0.7], ["C", "2i", 0.3237, 0.2669, 0.8714], ["C", "2i", 0.3506, 0.2844, 0.7175], ["C", "2i", 0.381, 0.661, 0.8634], ["C", "2i", 0.441, 0.1999, 0.0439], ["C", "2i", 0.465, 0.913, 0.744], ["H", "2i", 0.014, 0.774, 0.754], ["H", "2i", 0.023, 0.44, 0.188], ["H", "2i", 0.08, 0.936, 0.206], ["H", "2i", 0.094, 0.539, 0.288], ["H", "2i", 0.101, 0.118, 0.356], ["H", "2i", 0.11, 0.807, 0.575], ["H", "2i", 0.144, 0.909, 0.034], ["H", "2i", 0.184, 0.777, 0.168], ["H", "2i", 0.251, 0.404, 0.466], ["H", "2i", 0.251, 0.444, 0.179], ["H", "2i", 0.29, 0.641, 0.963], ["H", "2i", 0.319, 0.682, 0.782], ["H", "2i", 0.371, 0.109, 0.06], ["H", "2i", 0.391, 0.993, 0.793], ["H", "2i", 0.4, 0.88, 0.679], ["H", "2i", 0.402, 0.06, 0.307], ["H", "2i", 0.484, 0.582, 0.851], ["O", "2i", 0.3454, 0.6581, 0.3582], ["O", "2i", 0.4628, 0.6547, 0.5175], ["N", "2i", 0.0771, 0.1944, 0.8381], ["N", "2i", 0.097, 0.3275, 0.3558], ["N", "2i", 0.1323, 0.2233, 0.5834], ["N", "2i", 0.1612, 0.1994, 0.9386], ["N", "2i", 0.4532, 0.2987, 0.9304], ["N", "2i", 0.472, 0.7915, 0.8556], ["N", "2i", 0.4882, 0.6722, 0.3877]]}}, "measured": ["The calculation began from the structure of COD 2011297 (Chernyshev et al., Acta Crystallographica C, 2000, doi:10.1107/S010827010000860X)."], "notes_on_the_results": {"notes": ["DFT reaches this structure both by itself and after a learned potential has taken the relaxation's first steps. No distortion of lower symmetry was looked for, except any that an order of spins or orbitals brings, so the crystal may be unstable against one.", "Its volume ends 9% smaller than in the measured structure from which it began. The calculation leaves out thermal and zero-point expansion.", "The strongest bonds, judged by their lengths, form separate C₁₀H₁₇O₂N₇ groups, and the shortest contact between those is H–O at 2.21 Å. Between atoms other than H it is O–N at 3.04 Å.", "No moments survive from a start with parallel spins.", "The band gap is indirect, from a point near k = (0.28, −0.01, 0.45) to Γ. The least direct gap lies at a point near k = (0.24, −0.05, 0.46). Here k is in the reciprocal axes of the conventional cell."]}, "run_times": {"relaxation_and_ground_state": ["The learned potential PET-MAD, first guess at the structure, which DFT may not use (72 atoms): 45 s on 4 vCPUs (Intel Xeon).", "r²SCAN+rVV10 single point, 2 runs (72 atoms, 18 k-points, spin-polarised): 17 to 27 s each on 16 vCPUs.", "r²SCAN+rVV10 relaxation, 4 runs (72 atoms): from 10 s (12 k-points, 2 steps) to 52 s (18 k-points, 19 steps) on 16 vCPUs (AMD EPYC), summing to 1.9 min.", "r²SCAN+rVV10 single point with band energies, 3 runs (72 atoms, 18 k-points): from 11 s (bands at 15 k-points) to 39 s (bands at 62 k-points) on 16 vCPUs, summing to 75 s.", "Together these used 66 vCPU-minutes."]}}